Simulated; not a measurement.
{"formula": "ZnO2", "space_group": "Pa-3", "property": "electric field gradients and quadrupole couplings", "method": {"name": "r²SCAN", "program": "dft", "known_error": "In our tests on 74 crystals, 83 quadrupole couplings of various elements lay typically 10% from the measured ones, and within 25% four times in five, though small ones can be far off."}, "notes": ["The gradients are for atoms at rest. Vzz is the tensor's principal value of largest size. A coupling is the size of eQVzz/h, for the isotope's tabulated quadrupole moment Q (Stone, IAEA, INDC(NDS)-0833, 2021).", "The remaining notes are on the crystal's structure and ground state.", "The gap in r²SCAN is typically 20 to 30% too narrow, by our tests."], "caution": "The crystal's structure or ground state is in some doubt; see the notes after the results.", "structure": {"cell": {"a": 4.873}, "sites": [["Zn", "4a", 0, 0, 0], ["O", "8c", 0.4122, 0.4122, 0.4122]], "relaxed_in": "r²SCAN", "starting_structure": "a calculated one from the Materials Project"}, "values": {"sites": {"Zn": {"Vzz_1e21_V_per_m2": 0.31, "asymmetry": 0.0, "Vzz_axis": "along ⟨111⟩", "isotope": "67Zn", "quadrupole_coupling_size_MHz": 0.925, "highest_NQR_line_MHz": 0.277}, "O": {"Vzz_1e21_V_per_m2": 28.6, "asymmetry": 0.0, "isotope": "17O", "quadrupole_coupling_size_MHz": 17.7, "highest_NQR_line_MHz": 5.31}}}, "ground_state": {"method": "r²SCAN", "program": "dft", "energy_above_hull_meV_per_atom": 213, "magnetic_order": "none"}, "notes_on_the_results": {"notes": ["The remaining notes are on the crystal's structure and ground state.", "Learned potentials relaxed some other structures of this formula and put them higher, and DFT didn't calculate them, so one may still be lower."]}, "run_times": {"this_property": ["r²SCAN single point with electric field gradients (12 atoms, 432 k-points): 4 s on 4 vCPUs (AMD EPYC)."]}}